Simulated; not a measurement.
{"formula": "CaB4O7", "space_group": "Pmn2_1", "property": "large polarons", "method": {"name": "r²SCAN, by Fröhlich's model and Feynman's solution of it, from the band masses, the Born charges and the vibrations at Γ", "program": "dft", "known_error": "In our tests on six simple semiconductors and halides, the electrons' coupling lay within 20% of the value that follows from measurements in five (listed by Devreese, arXiv:cond-mat/0004497) and was half of it in CuCl (whose measured phonon we took from memory), and holes, edges of d or f bands and compounds of Pb, Bi or Po weren't tested."}, "notes": ["Masses are in electron masses, at the polar phonons' energy from each band edge, and α is the Fröhlich coupling. The model leaves out short-range forces, which can trap a carrier whatever its α.", "Here k is in the reciprocal vectors of the cell that is given.", "The remaining notes are on the crystal's structure and ground state.", "A real form can lie above another if it is made at high pressure or temperature. DFT can also misrank two forms, as r²SCAN puts rutile above anatase, and hcp Co above bcc.", "The gap in r²SCAN is typically 20 to 30% too narrow, by our tests."], "caution": "Some of these results are doubtful; see the notes after them.", "values": {"electron_frohlich_coupling": 5.18, "electron_polaron_binding_meV": 431, "electron_polaron_mass_m_e": 11, "hole_frohlich_coupling": 7.47, "hole_polaron_binding_meV": null, "hole_polaron_mass_m_e": null, "mean_longitudinal_polar_phonon_meV": 77}, "structure": {"cell": {"a": 10.583, "b": 4.367, "c": 4.192}, "sites": [["Ca", "2a", 0, 0.1955, 0], ["B", "4b", 0.1206, 0.6731, 0.4933], ["B", "4b", 0.2493, 0.8218, 0.0164], ["O", "2a", 0, 0.7831, 0.6033], ["O", "4b", 0.1336, 0.7229, 0.1529], ["O", "4b", 0.1378, 0.3522, 0.5704], ["O", "4b", 0.2251, 0.8629, 0.6571]], "relaxed_in": "r²SCAN", "starting_structure": "a calculated one from the Materials Project"}, "ground_state": {"method": "r²SCAN", "program": "dft", "energy_above_hull_meV_per_atom": 6, "magnetic_order": "none"}, "notes_on_the_results": {"notes": ["ε∞ is 3.02 and ε₀ is 11.3, and 1/ε∞ − 1/ε₀, as a mean over directions, is 0.241. The longitudinal polar modes that screen most lie between 26 and 163 meV. One mean stands for them only roughly.", "Electrons, at Γ: the conductivity mass is 2.3, and α uses ⟨√m⟩² = 2.2. Summed over the polar modes, α is 5.18, and with a mean phonon of 77 meV the length √(ħ/2mω) is 4.8 Å. The polaron is bound by 431 meV, and its mass is 11. So heavy a carrier, with so short a length, may really be a small polaron, which this model doesn't describe.", "Holes, at the zone-boundary point k = (0.5, 0.5, 0.5): the conductivity mass is 4.7, and α uses ⟨√m⟩² = 4.6, over 2 bands. Summed over the polar modes, α is 7.47, and with a mean phonon of 77 meV the length √(ħ/2mω) is 3.3 Å. The polaron is bound by 679 meV, and its mass is 120. With the band's anisotropy, the coupling adds to the polaron's mass, to first order, as α = 8.42 would in a round band. The bands' mixing, which is left out, would make the polaron heavier. By direction and band, the masses run from about 1.6 to 13 or more, so one mass stands for them only roughly. The polaron's binding and mass count as no value, since so strongly coupled a carrier may well trap itself and hop, which a large polaron's model doesn't describe.", "Each band within 0.12 eV of an edge is calculated out to 0.4 Å⁻¹ from it, and interpolated smoothly between the calculated directions. The conductivity mass is from the carriers' mean squared speed in those bands, by Boltzmann's weights. Their kT is set to two fifths of the phonons' energy, so that a parabolic band's current would be carried at that energy.", "For the coupling and the range of masses, a band is taken as a parabola in each direction, which understates α and the polaron's mass where it flattens further out. Where it doesn't reach the phonons' energy, the parabola is fitted where it comes nearest to that, and is rough. In the coupling, a split-off band counts by its Boltzmann factor at 300 K, or is left out if it's over 0.04 eV away and flat in some direction. A polaron's mass is the conductivity mass times the factor that Feynman's whole solution gives for the ellipsoid that best fits its band.", "The remaining notes are on the crystal's structure and ground state.", "The crystal lies 6 meV per atom above another structure of this formula, one from the Materials Project in space group P2_1/c."]}, "run_times": {"this_property": ["r²SCAN DFPT Γ-point phonons, permittivity and Born charges with their ground state (24 atoms, 60 k-points, further k-points of its own for the field's response): 46 s on 16 vCPUs (AMD EPYC).", "r²SCAN single point with band energies, 2 runs (24 atoms, 60 k-points, bands at 56 k-points): 10 to 16 s each on 16 vCPUs (AMD EPYC).", "Together these used 19 vCPU-minutes."]}}